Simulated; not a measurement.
{"formula": "SrMg8Pd4", "space_group": "I4/mmm", "property": "relaxed structure and formation energy", "method": {"name": "r²SCAN", "program": "dft", "known_error": "On alloys and other crystals with few anions or none in our tests, it missed measured formation enthalpies by 0.05 eV per atom and volumes by 1.5% on average. Its competing phases and elements may have used any of our builds. Put on one zero, their energies agreed within 0.13 meV per atom in nine of ten, but about one magnetic run in fifty ended in another state."}, "notes": ["A learned potential took the relaxation's first steps, and DFT finished it. No distortion of lower symmetry was looked for, except any that an order of spins or orbitals brings, so the crystal may be unstable against one.", "The hull is built from a list of measured and predicted phases of these elements, in the same method. Most of those were relaxed by a learned potential and then loosely by DFT, which in a few left the potential's cell as it was.", "In our tests the cohesive energies of 22 transition metals missed by 0.4 eV per atom on average, and a compound carries its elements' errors in proportion.", "The states at the Fermi level are averaged over about 0.1 eV.", "A label such as Mg1 counts that element's sites, in the structure's order.", "The formation energy is relative to fcc Sr (ferromagnetic in r²SCAN, unlike the real metal; the moments lower that metal by about 8 meV per Sr atom), hcp Mg and fcc Pd (ferromagnetic in r²SCAN, unlike the real metal; the moments lower that metal by about 10 meV per Pd atom).", "Our list of phases has no other structure of this formula, so none was compared."], "structure": {"cell": {"a": 9.484, "c": 5.678}, "sites": [["Sr", "2a", 0, 0, 0], ["Mg", "8i", 0.3387, 0, 0], ["Mg", "8j", 0.2747, 0.5, 0], ["Pd", "8f", 0.25, 0.25, 0.25]], "relaxed_in": "r²SCAN", "before_relaxation": {"source": "a calculated one from the Alexandria database", "space_group": "I4/mmm", "cell": {"a": 9.524, "c": 5.735}, "sites": [["Sr", "2a", 0, 0, 0], ["Mg", "8i", 0.3385, 0, 0], ["Mg", "8j", 0.276, 0.5, 0], ["Pd", "8f", 0.25, 0.25, 0.25]]}}, "values": {"formation_energy_eV_per_atom": -0.464, "energy_above_hull_meV_per_atom": 39, "cohesive_energy_eV_per_atom": 2.92, "band_gap_eV": 0.0, "states_at_fermi_level_per_eV_per_atom": 0.4, "unenhanced_sommerfeld_coefficient_mJ_per_K2_per_mol_of_atoms": 0.95, "density_g_per_cm3": 4.6, "volume_Å3_per_atom": 19.64, "magnetic_order": "none", "dimensions_of_bonding": 3, "is_polar": false, "nearest_neighbours_Å": {"Mg–Pd": 2.77, "Sr–Mg": 3.21}, "neighbours": {"Sr": "12 Mg (4 at 3.21 and 8 at 3.55 Å) and 8 Pd at 3.64 Å", "Mg1": "4 Pd at 2.89 Å, 9 Mg (5 at 3.02 to 3.06 and 4 at 3.57 Å) and 1 Sr at 3.21 Å", "Mg2": "4 Pd at 2.77 Å, 6 Mg (4 at 3.02 and 2 at 3.04 Å) and 2 Sr at 3.55 Å [distorted icosahedron]", "Pd": "8 Mg (4 at 2.77 and 4 at 2.89 Å), 2 Pd at 2.84 Å and 2 Sr at 3.64 Å [icosahedron]"}, "lowest_mixture_of_other_formulas": [{"formula": "Mg2Pd", "space_group": "Fd-3m", "share_of_atoms": 0.692, "formation_energy_eV_per_atom": -0.528, "structure_is_from": "the Materials Project"}, {"formula": "SrMg2Pd", "space_group": "Cmcm", "share_of_atoms": 0.308, "formation_energy_eV_per_atom": -0.445, "structure_is_from": "the Materials Project"}], "energy_above_that_mixture_meV_per_atom": 39}, "notes_on_the_results": {"notes": ["The relaxed crystal is itself among the listed phases, one from Alexandria.", "No lower state came from starting with parallel spins."]}, "run_times": {"relaxation_and_ground_state": ["The learned potential PET-MAD, first guess at the structure, which DFT may not use (13 atoms): 13 s on 4 vCPUs (AMD EPYC).", "r²SCAN single point, 5 runs (13 atoms): from 10 s (160 k-points, light settings) to 27 s (160 k-points, spin-polarised, light settings) on 4 vCPUs (AMD EPYC), summing to 90 s.", "r²SCAN relaxation, 2 runs (13 atoms): 7 s (160 k-points, 4 steps) and 12 s (360 k-points, 3 steps) on 16 vCPUs (AMD EPYC).", "r²SCAN single point with band energies (13 atoms, 180 k-points, bands at 94 k-points): 13 s on 16 vCPUs (AMD EPYC).", "Together these used 15 vCPU-minutes."]}}